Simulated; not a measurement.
{"material": "amorphous SiO₂/largely crystalline HfO₂ with an oxide layer of 50% Ga and 50% Ti", "family": "dipole layers between amorphous silica and largely crystalline hafnia", "design": {"dopant": "Ga", "codopant": "Ti", "share": 50}, "added_cations_1e14_per_cm2": {"Ga": 3.63, "Ti": 3.63}, "method": "Learned potentials made this structure. NEP89 quenched the two films, and PET-MAD relaxed them, and then, with every mass set to 25 u, melted the middle of the stack at 5000 K, held it at 3200 K for 4.5 ps, cooled it to 1400 K in 9 ps and then to 100 K, and relaxed it. r²SCAN at 500 eV (PAW, Γ point, dipole correction) then relaxed it for up to 12 steps, towards 0.12 eV/Å. Atoms tagged 0 stayed where the potentials put them, and those tagged 2 moved as one body. The undoped stacks' and crystalline oxides' values were calculated beforehand in the DFT code, with the same PAW files. A threshold shift is the vacuum step of a blank, which is the same stack with a layer of HfO₂, less this stack's.", "check_against_measurements": "This method missed its check: for six elements, differences between mean shifts were 0.32 V off, where 0.25 was allowed and predicting no change gives 0.44. That supports a large change's direction, and not its size. The other quantities are unchecked. No measured shift was compared for Ga. Measured with Ti alone, in other stacks: about +0.25 V for 1 nm of its oxide (Maeng et al., Applied Physics Letters 96, 082905, 2010).", "limits": "There is no silicon channel, gate metal or fixed charge, and the layer was put at the interface by hand. The potentials have no explicit long-range electrostatics. PET-MAD's energies favour large dipoles more than r²SCAN's do, so it probably exaggerates differences between layers. The slab's free faces can set its gap. The melt's height is fixed by an assumed volume for each oxide, which the added thickness mostly repeats.", "note": "This is one small glass. Its step scatters from glass to glass by 0.6 to 1.2 V, depending on the layer, so only the mean of many is a prediction. A state's shares are as the DFT code divides it among the atoms, and another division would give other shares.", "zero_of_the_shifts": "The blank only adds HfO₂ to HfO₂, which should shift nothing, yet its vacuum step lies 0.26 ± 0.05 V from that of the stack with no layer, for an unknown cause. So the zero of these shifts is unsure by about that much, and those from the blank were mostly more negative than the measured ones.", "threshold_shift_of_all_cells_V": {"mean": 0.102, "standard_error": 0.063, "cells": 127, "mean_from_the_stack_with_no_layer": 0.364}, "r2SCAN": {"vacuum_step_hafnia_less_silica_eV": -1.733, "slab_gap_eV": 3.358, "highest_filled_state_shares": {"O": 0.95, "Si": 0.01, "Hf": 0.03, "Ga": 0.0, "Ti": 0.01}, "lowest_empty_state_shares": {"O": 0.19, "Si": 0.0, "Hf": 0.04, "Ga": 0.0, "Ti": 0.77}, "threshold_shift_V": 0.088, "largest_force_left_eV_per_angstrom": 0.107, "dopants": {"Ga": {"effective_coordination_number": 4.15, "oxygen_bond_angstrom": 1.872, "share_of_its_oxygens_on_Si": 0.33, "share_of_its_oxygens_on_Hf": 0.6}, "Ti": {"effective_coordination_number": 4.49, "oxygen_bond_angstrom": 1.868, "share_of_its_oxygens_on_Si": 0.42, "share_of_its_oxygens_on_Hf": 0.53}}, "Si_O_Si_bridges": 40, "oxygens_on_one_Si": 16, "O_O_bonds": 0}, "structure_from_the_learned_potentials": {"cell_angstrom": [10.5, 10.5, 29.0], "elements": "O O O O O O Si Si Si O O O Si O Si Si Si Si O O O O O Si O O O Si O O Si O O O Si O O O Si O O Si O O O O O Si Si O Si O O O O O Si O O Si O Si O Si Si Si O O Si O O O O Hf Hf O Hf Hf O O Hf O O O Hf O O O O O O O Hf O Hf O O O O O Hf Hf O O O Hf Hf Hf O Hf O Hf O O O Hf O Hf O O O O O Hf O O O O O Hf O O Hf O Hf O O O Hf O O Hf Hf O O O O O Ga O O Ti Ga O Ga O Ti O Ga Ti O O O O O Ti", "tags": "1100110000001101000110000111010110110110110000010000101110000101010101111222211212222121212221212122212221121111211212122121111222121111111122121111111111111111111111", "positions_angstrom": [[3.996, 5.099, 10.779], [3.501, 7.56, 10.65], [2.245, 6.961, 6.034], [9.739, 0.756, 5.247], [10.388, 1.529, 10.543], [6.252, 10.105, 10.551], [4.377, 3.445, 6.815], [8.325, 4.834, 6.596], [2.793, 5.748, 6.962], [3.972, 4.904, 6.183], [1.731, 2.239, 8.885], [9.006, 8.667, 5.575], [3.738, 1.416, 11.167], [3.639, 0.314, 12.326], [6.05, 4.673, 8.823], [6.157, 9.257, 14.866], [5.438, 9.182, 6.652], [8.047, 7.608, 6.372], [8.058, 1.578, 7.018], [2.406, 2.321, 11.29], [6.939, 2.881, 15.234], [2.16, 9.079, 7.784], [0.265, 2.458, 6.824], [9.608, 6.411, 8.606], [4.755, 3.789, 8.376], [6.848, 3.807, 9.942], [0.923, 0.168, 12.389], [10.476, 10.497, 11.094], [3.973, 8.956, 5.976], [6.606, 4.066, 12.471], [6.451, 1.424, 6.896], [7.559, 1.768, 11.632], [1.226, 6.445, 11.573], [10.213, 9.863, 7.454], [10.494, 5.443, 11.259], [9.523, 5.239, 12.523], [1.187, 9.284, 5.377], [5.66, 6.183, 9.281], [7.873, 2.42, 16.465], [9.506, 5.06, 7.708], [9.477, 6.104, 10.163], [2.565, 7.266, 11.975], [5.422, 9.258, 8.295], [1.712, 4.614, 7.434], [3.032, 2.526, 6.702], [6.487, 8.022, 6.245], [5.645, 2.652, 6.184], [4.088, 6.362, 9.708], [9.346, 2.083, 6.158], [3.34, 6.514, 8.275], [2.411, 8.58, 6.249], [6.914, 4.845, 7.442], [7.615, 8.798, 15.444], [8.411, 7.38, 7.981], [0.569, 9.518, 9.923], [5.269, 10.245, 15.879], [1.113, 2.571, 10.352], [0.404, 7.352, 8.378], [8.251, 6.157, 5.659], [1.647, 2.975, 7.456], [6.047, 0.08, 6.092], [2.323, 10.202, 13.062], [5.942, 1.275, 8.429], [6.535, 2.948, 11.294], [10.173, 9.781, 5.833], [5.351, 0.028, 9.279], [8.738, 3.546, 5.674], [3.911, 0.563, 9.791], [0.667, 8.96, 8.398], [5.019, 2.392, 11.347], [9.034, 9.92, 11.562], [6.817, 1.953, 17.694], [7.364, 9.61, 18.164], [2.078, 4.411, 22.22], [9.075, 4.405, 22.226], [0.326, 0.27, 21.929], [0.331, 6.995, 23.322], [7.412, 8.188, 19.604], [8.961, 6.832, 19.746], [7.329, 5.52, 21.942], [3.964, 6.458, 15.154], [7.329, 0.271, 21.936], [5.58, 5.851, 23.753], [0.31, 2.992, 21.738], [3.827, 1.742, 23.322], [10.217, 7.353, 15.369], [2.076, 0.602, 23.739], [6.286, 6.52, 12.196], [5.574, 3.039, 23.706], [2.078, 9.116, 19.888], [2.086, 8.295, 23.685], [3.845, 8.244, 21.733], [0.322, 1.743, 23.321], [0.728, 6.54, 18.359], [3.836, 6.997, 23.321], [5.397, 5.597, 16.492], [9.081, 8.292, 23.699], [8.897, 1.629, 19.459], [2.082, 5.855, 23.745], [2.069, 3.041, 23.688], [5.581, 9.656, 22.217], [0.095, 8.022, 19.65], [9.077, 0.597, 23.746], [3.83, 0.271, 21.927], [5.586, 8.293, 23.696], [7.235, 2.839, 19.612], [5.562, 0.178, 18.216], [5.58, 4.406, 22.229], [5.283, 7.896, 14.751], [3.77, 2.579, 19.669], [8.241, 6.69, 17.289], [5.255, 5.294, 18.492], [5.572, 0.596, 23.744], [5.609, 1.56, 19.806], [3.396, 6.327, 18.978], [7.325, 1.743, 23.328], [3.701, 1.055, 18.166], [9.076, 9.656, 22.219], [5.627, 9.445, 20.098], [9.084, 5.849, 23.75], [3.835, 2.992, 21.74], [0.497, 1.06, 18.257], [3.833, 5.519, 21.937], [9.204, 0.144, 18.027], [2.035, 9.553, 17.114], [5.374, 4.062, 20.137], [0.529, 4.009, 18.114], [9.068, 3.04, 23.704], [7.323, 2.99, 21.743], [2.079, 9.661, 22.213], [9.129, 9.43, 20.099], [0.327, 5.517, 21.936], [4.017, 8.121, 19.594], [2.075, 4.111, 20.079], [0.343, 2.622, 19.628], [9.175, 4.071, 20.066], [8.777, 3.693, 16.909], [7.169, 4.603, 18.572], [1.198, 7.711, 16.61], [2.463, 0.131, 14.582], [0.325, 8.242, 21.736], [7.333, 6.997, 23.328], [9.17, 5.13, 18.286], [7.335, 8.241, 21.738], [3.69, 3.906, 18.07], [4.824, 4.785, 14.163], [0.576, 4.071, 10.613], [6.515, 9.99, 13.452], [2.085, 0.172, 18.606], [2.752, 8.041, 15.346], [4.409, 8.986, 17.916], [4.966, 5.345, 12.355], [7.781, 5.547, 12.737], [2.259, 8.62, 12.723], [6.341, 4.561, 15.214], [2.39, 5.856, 16.5], [8.437, 7.201, 15.62], [3.432, 6.388, 13.064], [3.407, 9.751, 15.871], [2.132, 5.009, 18.241], [5.82, 6.959, 19.471], [8.771, 1.081, 16.336], [7.657, 5.788, 14.596], [10.254, 8.876, 17.848], [2.074, 1.522, 20.084], [7.343, 10.487, 11.911]]}, "structure_after_r2SCAN": {"cell_angstrom": [10.5, 10.5, 29.0], "elements": "O O O O O O Si Si Si O O O Si O Si Si Si Si O O O O O Si O O O Si O O Si O O O Si O O O Si O O Si O O O O O Si Si O Si O O O O O Si O O Si O Si O Si Si Si O O Si O O O O Hf Hf O Hf Hf O O Hf O O O Hf O O O O O O O Hf O Hf O O O O O Hf Hf O O O Hf Hf Hf O Hf O Hf O O O Hf O Hf O O O O O Hf O O O O O Hf O O Hf O Hf O O O Hf O O Hf Hf O O O O O Ga O O Ti Ga O Ga O Ti O Ga Ti O O O O O Ti", "tags": "1100110000001101000110000111010110110110110000010000101110000101010101111222211212222121212221212122212221121111211212122121111222121111111122121111111111111111111111", "positions_angstrom": [[3.998, 5.064, 10.782], [3.502, 7.51, 10.685], [2.245, 6.961, 6.034], [9.739, 0.756, 5.247], [10.407, 1.5, 10.58], [6.268, 10.084, 10.566], [4.377, 3.445, 6.815], [8.325, 4.834, 6.596], [2.793, 5.748, 6.962], [3.972, 4.904, 6.183], [1.731, 2.239, 8.885], [9.006, 8.667, 5.575], [3.738, 1.377, 11.194], [3.632, 0.308, 12.382], [6.05, 4.673, 8.823], [6.15, 9.096, 14.925], [5.438, 9.182, 6.652], [8.047, 7.608, 6.372], [8.058, 1.578, 7.018], [2.413, 2.293, 11.294], [6.921, 2.728, 15.345], [2.16, 9.079, 7.784], [0.265, 2.458, 6.824], [9.608, 6.411, 8.606], [4.755, 3.789, 8.376], [6.836, 3.782, 9.947], [0.936, 0.089, 12.417], [10.482, 10.465, 11.122], [3.973, 8.956, 5.976], [6.625, 3.983, 12.497], [6.451, 1.424, 6.896], [7.549, 1.708, 11.659], [1.224, 6.412, 11.607], [10.213, 9.863, 7.454], [10.489, 5.419, 11.267], [9.512, 5.208, 12.525], [1.187, 9.284, 5.377], [5.659, 6.177, 9.289], [7.826, 2.212, 16.577], [9.506, 5.06, 7.708], [9.492, 6.092, 10.163], [2.579, 7.2, 12.014], [5.422, 9.258, 8.295], [1.712, 4.614, 7.434], [3.032, 2.526, 6.702], [6.487, 8.022, 6.245], [5.645, 2.652, 6.184], [4.083, 6.333, 9.716], [9.346, 2.083, 6.158], [3.34, 6.514, 8.275], [2.411, 8.58, 6.249], [6.914, 4.845, 7.442], [7.588, 8.616, 15.535], [8.411, 7.38, 7.981], [0.561, 9.505, 9.929], [5.244, 10.052, 15.959], [1.122, 2.55, 10.361], [0.404, 7.352, 8.378], [8.251, 6.157, 5.659], [1.647, 2.975, 7.456], [6.047, 0.08, 6.092], [2.335, 10.137, 13.107], [5.942, 1.275, 8.429], [6.54, 2.898, 11.292], [10.173, 9.781, 5.833], [5.369, 0.019, 9.29], [8.738, 3.546, 5.674], [3.923, 0.519, 9.823], [0.667, 8.96, 8.398], [5.019, 2.359, 11.357], [9.035, 9.893, 11.6], [6.763, 1.751, 17.801], [7.329, 9.398, 18.297], [2.04, 4.157, 22.347], [9.037, 4.15, 22.354], [0.288, 0.015, 22.056], [0.293, 6.74, 23.449], [7.371, 7.984, 19.744], [8.916, 6.623, 19.821], [7.291, 5.266, 22.069], [3.953, 6.31, 15.212], [7.291, 0.016, 22.063], [5.542, 5.596, 23.88], [0.272, 2.737, 21.865], [3.789, 1.487, 23.448], [10.234, 7.226, 15.439], [2.038, 0.347, 23.866], [6.279, 6.427, 12.23], [5.537, 2.785, 23.833], [2.042, 8.899, 19.999], [2.048, 8.04, 23.812], [3.807, 7.989, 21.86], [0.284, 1.488, 23.448], [0.723, 6.352, 18.474], [3.798, 6.742, 23.448], [5.367, 5.418, 16.572], [9.044, 8.037, 23.826], [8.851, 1.409, 19.574], [2.044, 5.6, 23.872], [2.032, 2.787, 23.815], [5.544, 9.402, 22.344], [0.06, 7.812, 19.761], [9.04, 0.342, 23.873], [3.793, 0.016, 22.054], [5.548, 8.038, 23.823], [7.2, 2.628, 19.722], [5.533, -0.03, 18.337], [5.543, 4.151, 22.356], [5.271, 7.735, 14.779], [3.735, 2.373, 19.792], [8.274, 6.443, 17.319], [5.234, 5.079, 18.584], [5.535, 0.342, 23.871], [5.581, 1.343, 19.93], [3.379, 6.109, 19.095], [7.287, 1.488, 23.456], [3.673, 0.856, 18.293], [9.039, 9.401, 22.346], [5.586, 9.218, 20.23], [9.046, 5.595, 23.877], [3.797, 2.738, 21.867], [0.456, 0.866, 18.372], [3.795, 5.264, 22.064], [9.163, -0.054, 18.133], [2.004, 9.396, 17.195], [5.332, 3.848, 20.247], [0.518, 3.82, 18.233], [9.031, 2.785, 23.831], [7.285, 2.735, 21.87], [2.042, 9.406, 22.34], [9.097, 9.204, 20.226], [0.29, 5.263, 22.063], [3.99, 7.903, 19.707], [2.046, 3.878, 20.201], [0.315, 2.419, 19.747], [9.147, 3.848, 20.187], [8.749, 3.439, 17.093], [7.139, 4.412, 18.707], [1.176, 7.543, 16.722], [2.469, 0.002, 14.646], [0.287, 7.988, 21.863], [7.296, 6.742, 23.455], [9.146, 4.923, 18.395], [7.297, 7.986, 21.865], [3.662, 3.697, 18.177], [4.83, 4.668, 14.192], [0.577, 4.048, 10.624], [6.531, 9.864, 13.524], [2.05, -0.027, 18.714], [2.73, 7.872, 15.441], [4.371, 8.787, 18.036], [4.955, 5.267, 12.384], [7.772, 5.45, 12.796], [2.317, 8.555, 12.773], [6.322, 4.406, 15.276], [2.386, 5.685, 16.602], [8.452, 7.028, 15.679], [3.422, 6.289, 13.102], [3.37, 9.596, 15.942], [2.118, 4.82, 18.313], [5.796, 6.753, 19.538], [8.705, 0.858, 16.437], [7.652, 5.622, 14.656], [10.234, 8.679, 17.967], [2.038, 1.296, 20.203], [7.337, 10.427, 11.963]]}, "run_times": ["melt and quench of 2 cells with the learned potential PET-MAD, 64 runs (166 atoms): 3,446 to 5,649 s each on 4 vCPUs (AMD EPYC).", "r²SCAN relaxation, 128 runs (166 atoms): 92 to 744 s each on 16 vCPUs (AMD EPYC, Intel Xeon).", "HSE06 single point, 4 runs (166 atoms): 446 to 1,304 s each on 16 vCPUs (AMD EPYC, Intel Xeon)."]}